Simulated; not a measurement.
{"formula": "BaCoO3", "space_group": "P6_3/mmc", "property": "relaxed structure and formation energy", "method": {"name": "r²SCAN+U (U = 2.3 eV on Co)", "program": "dft", "known_error": "On oxides and halides with a U in our tests, it missed measured formation enthalpies by 0.03 eV per atom and volumes by 1% on average. Its competing phases and elements may have used any of our builds. Put on one zero, their energies agreed within 0.13 meV per atom in nine of ten, but about one magnetic run in fifty ended in another state."}, "notes": ["A learned potential took the relaxation's first steps, and DFT finished it. No distortion of lower symmetry was looked for, except any that an order of spins or orbitals brings, so the crystal may be unstable against one.", "The hull is built from a list of measured and predicted phases of these elements, in the same method. Most of those were relaxed by a learned potential and then loosely by DFT, which in a few left the potential's cell as it was.", "The energies of the metals with a U, and of O₂, F₂ and Cl₂, each have a shift that is fitted to measured formation enthalpies.", "The formation energy is relative to bcc Ba, Co's fitted energy and O₂'s fitted energy.", "In our tests on oxides, the gap in r²SCAN with a U missed measured ones by 0.5 eV on average, and was about as often too wide as too narrow.", "r²SCAN+U can choose the wrong magnetic order, or give one to a crystal that really has none."], "caution": "Some of these results are doubtful; see the notes after them.", "values": {"formation_energy_eV_per_atom": -1.956, "energy_above_hull_meV_per_atom": 0, "band_gap_eV": 1.35, "gap_is_direct": false, "least_direct_gap_eV": 1.45, "density_g_per_cm3": 6.13, "volume_Å3_per_atom": 13.24, "magnetic_order": "ferromagnetic", "kind_of_order_is_decided_in_this_method": false, "net_moment_μB_per_formula_unit": 1.0, "dimensions_of_bonding": 3, "is_polar": false, "nearest_neighbours_Å": {"Co–O": 1.88, "Ba–O": 2.84}, "neighbours": {"Ba": "12 O (6 at 2.84 and 6 at 3.00 Å) [BaO₁₂ anticuboctahedron]", "Co": "6 O at 1.88 Å [CoO₆ octahedron, angles 84 to 96°]", "O": "2 Co at 1.88 Å (79° apart) and 4 Ba (2 at 2.84 and 2 at 3.00 Å)"}, "shortest_distances_of_other_pairs_Å": {"Co–Co": 2.38, "Ba–Co": 3.48}, "lowest_mixture_of_other_formulas": [{"formula": "Ba8Co7O21", "space_group": "Cc", "share_of_atoms": 0.554, "formation_energy_eV_per_atom": -2.042, "structure_is_from": "the Materials Project"}, {"formula": "BaCo3O6", "space_group": "C2/m", "share_of_atoms": 0.308, "formation_energy_eV_per_atom": -1.607, "structure_is_by_analogy": true}, {"formula": "BaO2", "space_group": "I4/mmm", "share_of_atoms": 0.139, "formation_energy_eV_per_atom": -2.186, "structure_is_from": "the Materials Project"}], "energy_above_that_mixture_meV_per_atom": -28}, "measured": ["The measured magnetic order is antiferromagnetic, with ferromagnetic chains, k = (1/3, 1/3, 0), by neutron diffraction, on a powder (quoted by Chin et al., arXiv:1905.09549, 2019).", "The measured ordered moment of its Co atoms is 0.53 μB, by neutron diffraction, on a powder (quoted by Chin et al., arXiv:1905.09549, 2019).", "A real order can be non-collinear, or repeat over a longer distance than any of the few arrangements that are calculated.", "An ordered moment that is measured by neutrons includes the orbital part, and in an antiferromagnet is lowered by zero-point fluctuations of the spins, while a calculated one is the spin within a sphere.", "Measured: density 6.1 g/cm³ (BaNiO3 type).", "Measured on BaCoO3 (P-6m2): volume 13.11 Å³/atom (diffraction)."], "structure": {"cell": {"a": 5.668, "c": 4.76}, "sites": [["Ba", "2c", "1/3", "2/3", 0.25], ["Co", "2a", 0, 0, 0], ["O", "6h", 0.8523, 0.7046, 0.25]], "relaxed_in": "r²SCAN+U (U = 2.3 eV on Co)", "before_relaxation": {"source": "a calculated one from the Materials Project", "space_group": "P6_3/mmc", "cell": {"a": 5.684, "c": 4.708}, "sites": [["Ba", "2c", "1/3", "2/3", 0.25], ["Co", "2a", 0, 0, 0], ["O", "6h", 0.8522, 0.7044, 0.25]]}}, "notes_on_the_results": {"notes": ["Another state ties with parallel spins, which are shown by convention.", "Through its 12 O, Ba shares faces with 8 Ba and 6 Co, and corners with 6 Ba and 6 Co. Through its 6 O, Co shares faces with 6 Ba and 2 Co, and corners with 6 Ba.", "Another structure of this formula, in space group Cmc2_1, lies 83 meV per atom above the crystal.", "The magnetic order is undecided, since the lowest states are too close to rank with confidence.", "The gap depends on the order: in r²SCAN+U and on the same k-points, another state, with opposed spins and no net moment, has a gap that is 0.05 eV wider.", "Occupations of the d shells' natural orbitals, out of 1 for each spin, with U = 2.3 eV on Co: Co, majority 1.00, 0.99 × 2, 0.55, 0.54 and minority 0.99, 0.97, 0.44, 0.43, 0.22.", "The electrons with a U may settle in several states, and this is the lowest that a search found in this cell. The orbitals with a U have less symmetry than the starting structure, and the atoms were free to follow.", "The band gap is indirect, from Γ to a point near k = (0.29, 0.18, 0.44). Both edges of the gap belong to the minority spin. The least direct gap within one spin lies at Γ. Here k is in the reciprocal axes of the conventional cell."]}, "run_times": {"relaxation_and_ground_state": ["r²SCAN+U single point (10 atoms, 80 k-points, spin-polarised): 19 s on 4 vCPUs (AMD EPYC).", "r²SCAN+U search for the lowest filling of the orbitals, 4 runs (10 atoms, 3×3×3 k-mesh, spin-polarised, light settings): 5 s to 1.8 min each on 4 vCPUs (AMD EPYC), summing to 4.3 min.", "r²SCAN+U single point, 23 runs: from 5 s (10 atoms, 48 k-points, spin-polarised, light settings) to 47 s (10 atoms, 192 k-points, spin-polarised, light settings) on 4 vCPUs (AMD EPYC), summing to 5.4 min.", "r²SCAN+U single point, 5 runs (spin-polarised): from 12 s (10 atoms, 300 k-points) to 30 s (20 atoms, 126 k-points, light settings) on 16 vCPUs (AMD EPYC), summing to 94 s.", "r²SCAN+U relaxation, 3 runs (10 atoms, spin-polarised): from 15 s (72 k-points, 4 steps) to 18 s (72 k-points, 7 steps) on 4 vCPUs (AMD EPYC), summing to 50 s.", "r²SCAN+U relaxation, 5 runs (spin-polarised): from 10 s (10 atoms, 288 k-points, 2 steps) to 54 s (10 atoms, 256 k-points, 9 steps) on 16 vCPUs (AMD EPYC), summing to 2.2 min.", "r²SCAN+U single point with band energies (10 atoms, 300 k-points, bands at 85 k-points, spin-polarised): 15 s on 16 vCPUs (AMD EPYC).", "r²SCAN+U single point with band energies (10 atoms, 300 k-points, bands at 19 k-points, spin-polarised): 17 s on 4 vCPUs (AMD EPYC).", "Together these used 1.8 vCPU-hours."]}}